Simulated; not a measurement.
{"formula": "Ba5InGa2", "space_group": "I4/mcm", "property": "electric field gradients and quadrupole couplings", "method": {"name": "r²SCAN", "program": "dft", "known_error": "In our tests on 74 crystals, none a known magnet or with a U, 83 quadrupole couplings lay typically 10% from the measured ones, but small ones can be far off, and in four salts with nearly degenerate d orbitals Fe's Mössbauer splittings were mostly 1.6 to 3 times too large."}, "notes": ["The gradients are for atoms at rest. Vzz is the tensor's principal value of largest size. A coupling is the size of eQVzz/h, for the isotope's tabulated quadrupole moment Q (Stone, IAEA, INDC(NDS)-0833, 2021). A site's number counts its element's sites in the structure's order.", "Spin–orbit coupling is left out, which can move the gradients at and beside In. In our tests it moved some heavy elements' by next to nothing, and Bi's in Bi₂Se₃ by over half.", "The gradients are those of the magnetic state, whose order, uneven filling of the orbitals or slight distortion can give a site a gradient or an asymmetry that the structure's symmetry forbids. Where it makes a site's atoms differ, the largest is given. An NQR line leaves out the hyperfine field of that order, which would split it."], "caution": "Some of these results are doubtful; see the notes after them.", "structure": {"cell": {"a": 8.832, "c": 17.444}, "sites": [["Ba", "4c", 0, 0, 0], ["Ba", "16l", 0.1823, 0.6823, 0.1405], ["In", "4a", 0, 0, 0.25], ["Ga", "8h", 0.4008, 0.9008, 0]], "relaxed_in": "r²SCAN", "starting_structure": "a calculated one from the Alexandria database"}, "values": {"sites": {"Ba1": {"Vzz_1e21_V_per_m2": 6.03, "asymmetry": 0.0, "isotope": "137Ba", "quadrupole_coupling_size_MHz": 34.4, "highest_NQR_line_MHz": 17.2}, "Ba2": {"Vzz_1e21_V_per_m2": -4.46, "asymmetry": 0.36, "isotope": "137Ba", "quadrupole_coupling_size_MHz": 25.5, "highest_NQR_line_MHz": 13.0}, "In": {"Vzz_1e21_V_per_m2": -3.91, "asymmetry": 0.0, "isotope": "115In", "quadrupole_coupling_size_MHz": 73.1, "highest_NQR_line_MHz": 12.2}, "Ga": {"Vzz_1e21_V_per_m2": -6.59, "asymmetry": 0.06, "Vzz_axis": "at right angles to c (towards a neighbouring Ga)", "isotope": "69Ga", "quadrupole_coupling_size_MHz": 27.3, "highest_NQR_line_MHz": 13.6}}}, "ground_state": {"method": "r²SCAN", "program": "dft", "energy_above_hull_meV_per_atom": 16, "magnetic_order": "ferromagnetic"}, "notes_on_the_results": {"notes": ["Among the atoms of Ga, Vzz lies along 2 different directions.", "By Löwdin's projections, Ga's p orbital along the axis of Vzz holds 0.84 electrons, and the two across it 0.75 each on average. These counts move charge from anions to cations, so they compare only between sites with like neighbours, and to about 0.03 electron. In our tests an imbalance of under 0.2 electron followed the gradient poorly.", "At Ba1, Ba2 and In, a coarser mesh of k-points may change the gradient by up to a quarter, or by 0.04 × 10²¹ V/m² where it is small.", "The remaining notes are on the crystal's structure and ground state.", "DFT often gives a metal weak moments that the real one lacks, so this one's may not be real."]}, "run_times": {"this_property": ["r²SCAN single point with electric field gradients, 2 runs (16 atoms, spin-polarised): 69 s (147 k-points) and 2.3 min (288 k-points) on 16 vCPUs (AMD EPYC).", "r²SCAN single point (16 atoms, 147 k-points, spin-polarised): 81 s on 16 vCPUs (AMD EPYC).", "Together these used 77 vCPU-minutes."]}}